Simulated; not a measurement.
{"formula": "HfZrPd2Cu2Al2", "space_group": "P-4m2", "property": "relaxed structure and formation energy", "method": {"name": "r²SCAN", "program": "dft", "known_error": "On alloys and other crystals with few anions or none in our tests, it missed measured formation enthalpies by 0.05 eV per atom and volumes by 1.5% on average. Its competing phases and elements may have used any of our builds. Put on one zero, their energies agreed within 0.13 meV per atom in nine of ten, but about one magnetic run in fifty ended in another state."}, "notes": ["A learned potential took the relaxation's first steps, and DFT finished it. No distortion of lower symmetry was looked for, except any that an order of spins or orbitals brings, so the crystal may be unstable against one.", "The values with spin–orbit coupling rest on a further run, with no atom moved. All the others leave it out.", "The hull is built from a list of measured and predicted phases of these elements, in the same method. Most of those were relaxed by a learned potential and then loosely by DFT, which in a few left the potential's cell as it was.", "In our tests the cohesive energies of 22 transition metals missed by 0.4 eV per atom on average, and a compound carries its elements' errors in proportion.", "The states at the Fermi level are averaged over about 0.1 eV.", "A label such as Al1 counts that element's sites, in the structure's order.", "Our list of phases has no other structure of this formula, so none was compared."], "structure": {"cell": {"a": 4.456, "c": 6.312}, "sites": [["Hf", "1a", 0, 0, 0], ["Zr", "1c", 0.5, 0.5, 0.5], ["Pd", "2g", 0, 0.5, 0.2457], ["Cu", "2g", 0, 0.5, 0.7548], ["Al", "1b", 0.5, 0.5, 0], ["Al", "1d", 0, 0, 0.5]], "relaxed_in": "r²SCAN", "before_relaxation": {"source": "a calculated one from the Open Quantum Materials Database", "space_group": "P-4m2", "cell": {"a": 4.479, "c": 6.348}, "sites": [["Hf", "1a", 0, 0, 0], ["Zr", "1c", 0.5, 0.5, 0.5], ["Pd", "2g", 0, 0.5, 0.2442], ["Cu", "2g", 0, 0.5, 0.7536], ["Al", "1b", 0.5, 0.5, 0], ["Al", "1d", 0, 0, 0.5]]}}, "values": {"formation_energy_eV_per_atom": -0.611, "energy_above_hull_meV_per_atom": 18, "cohesive_energy_eV_per_atom": 5.01, "band_gap_eV": 0.0, "states_at_fermi_level_per_eV_per_atom": 0.36, "unenhanced_sommerfeld_coefficient_mJ_per_K2_per_mol_of_atoms": 0.85, "density_g_per_cm3": 8.79, "volume_Å3_per_atom": 15.67, "magnetic_order": "none", "formation_energy_with_spin_orbit_eV_per_atom": -0.611, "band_gap_with_spin_orbit_eV": 0.0, "states_at_fermi_level_with_spin_orbit_per_eV_per_atom": 0.36, "dimensions_of_bonding": 3, "is_polar": false, "nearest_neighbours_Å": {"Cu–Al": 2.71, "Hf–Cu": 2.71, "Hf–Pd": 2.71, "Pd–Al": 2.71, "Zr–Pd": 2.75}, "neighbours": {"Hf": "4 Cu at 2.71 Å, 4 Pd at 2.71 Å and 6 Al (4 at 3.15 and 2 at 3.16 Å)", "Zr": "4 Pd at 2.75 Å, 4 Cu at 2.75 Å and 6 Al (4 at 3.15 and 2 at 3.16 Å)", "Pd": "2 Hf at 2.71 Å, 4 Al (2 at 2.71 and 2 at 2.75 Å), 2 Zr at 2.75 Å and 6 Cu (1 at 3.10, 4 at 3.15 and 1 at 3.21 Å)", "Cu": "2 Hf at 2.71 Å, 4 Al (2 at 2.71 and 2 at 2.75 Å), 2 Zr at 2.75 Å and 6 Pd (1 at 3.10, 4 at 3.15 and 1 at 3.21 Å)", "Al1": "4 Cu at 2.71 Å, 4 Pd at 2.71 Å, 4 Hf at 3.15 Å and 2 Zr at 3.16 Å", "Al2": "4 Pd at 2.75 Å, 4 Cu at 2.75 Å, 4 Zr at 3.15 Å and 2 Hf at 3.16 Å"}, "lowest_mixture_of_other_formulas": [{"formula": "Hf2Pd3Cu", "space_group": "P4mm", "share_of_atoms": 0.265, "formation_energy_eV_per_atom": -0.7, "structure_is_from": "OQMD"}, {"formula": "Zr6Cu16Al7", "space_group": "Fm-3m", "share_of_atoms": 0.237, "formation_energy_eV_per_atom": -0.39, "structure_is_from": "the Materials Project"}, {"formula": "Zr3PdCu2Al3", "space_group": "P-62m", "share_of_atoms": 0.228, "formation_energy_eV_per_atom": -0.611, "structure_is_from": "OQMD"}, {"formula": "PdAl", "space_group": "P2_13", "share_of_atoms": 0.16, "formation_energy_eV_per_atom": -0.926, "structure_is_from": "the Materials Project"}, {"formula": "Hf3PdCu2Al3", "space_group": "P-62m", "share_of_atoms": 0.11, "formation_energy_eV_per_atom": -0.579, "structure_is_from": "our own calculations"}], "energy_above_that_mixture_meV_per_atom": 18}, "notes_on_the_results": {"notes": ["The formation energy is relative to hcp Hf, ω-Zr (lower in r²SCAN than its usual form), fcc Pd (ferromagnetic in r²SCAN, unlike the real metal; the moments lower that metal by about 10 meV per Pd atom), fcc Cu and fcc Al.", "No lower state came from starting with parallel or opposed spins."]}, "run_times": {"relaxation_and_ground_state": ["The learned potential PET-MAD, first guess at the structure, which DFT may not use (8 atoms): 10 s on 4 vCPUs (AMD EPYC).", "r²SCAN single point, 9 runs: from 10 s (8 atoms, 256 k-points, light settings) to 33 s (16 atoms, 128 k-points, spin-polarised, light settings) on 4 vCPUs (AMD EPYC), summing to 3.1 min.", "r²SCAN single point (16 atoms, 128 k-points, spin-polarised, light settings): 18 s on 16 vCPUs (AMD EPYC).", "r²SCAN relaxation (8 atoms, 294 k-points, 4 steps): 22 s on 4 vCPUs (AMD EPYC).", "r²SCAN relaxation (8 atoms, 720 k-points, 4 steps): 14 s on 16 vCPUs (AMD EPYC).", "r²SCAN single point with band energies (8 atoms, 392 k-points, bands at 186 k-points): 29 s on 4 vCPUs (AMD EPYC).", "r²SCAN single point with density of states (8 atoms, 245 k-points, 1,960-point k-mesh for the density of states): 17 s on 4 vCPUs (AMD EPYC).", "r²SCAN+SOC single point with density of states (8 atoms, 245 k-points, 1,960-point k-mesh for the density of states): 32 s on 16 vCPUs (AMD EPYC).", "Together these used 35 vCPU-minutes."]}}